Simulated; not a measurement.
{"formula": "PtS2", "space_group": "R-3m", "property": "point defect", "of": {"defect": "interstitial S"}, "method": {"name": "r²SCAN+rVV10 supercell at one k-point, searched from several starting structures in PBEsol, corrected for its size, and set against HSE06's band edges", "program": "VASP 6.6.1, with our DFT code for the band edges and the permittivity, and pydefect 0.10.1 for the correction"}, "notes": ["Charges from 0 to −2 were calculated, in a supercell of 48 atoms whose images lie 9.8 Å apart. There, at one mean-value k-point, away from Γ, VASP relaxed twelve defect structures with PBEsol, and then, with r²SCAN+rVV10, the best at each charge that the defect held. A relaxation stops, often at its first step in the second functional, once it is predicted to gain under 4 meV more in the first or 8 meV in the second, and that gain is counted. One that runs out of steps may have up to 50 meV left. The size correction (after Kumagai and Oba) uses a static permittivity of 6.2 to 15.1 by axis.", "Only the nearest neighbours are listed, so longer bonds may be left out.", "The remaining notes are on the crystal's structure and ground state.", "The gap in r²SCAN+rVV10 is typically 20 to 30% too narrow, by our tests."], "caution": "Some of these results are doubtful; see the notes after them.", "structure": {"cell": {"a": 3.529, "c": 16.569}, "sites": [["Pt", "3a", 0, 0, 0], ["S", "6c", 0, 0, 0.2583]], "relaxed_in": "r²SCAN+rVV10", "starting_structure": "a calculated one from the Open Quantum Materials Database"}, "values": {"host_band_gap_eV": 1.76, "stable_charges": [0], "further_charges_may_be_stable": true, "transition_levels": [], "formation_energy_with_fermi_level_at_valence_band_top_eV": {"0": 1.23}, "formation_energy_with_fermi_level_in_mid_gap_eV": 1.23, "growth_for_these_energies": {"favours_the_defect": "most", "chemical_potentials_from_elements_at_0_K_eV": {"S": 0.0}, "in_equilibrium_with": ["elemental S"]}, "opposite_growth": {"chemical_potentials_from_elements_at_0_K_eV": {"S": -0.27}, "in_equilibrium_with": ["solid PtS from the Materials Project"], "adds_to_formation_energy_eV": 0.27}}, "ground_state": {"method": "r²SCAN+rVV10", "program": "our DFT code", "energy_above_hull_meV_per_atom": 9, "magnetic_order": "none"}, "notes_on_the_results": {"notes": ["Aligned by the mean electrostatic potential, HSE06's valence-band top lies 0.34 eV below r²SCAN+rVV10's, and its conduction-band bottom 0.27 eV above r²SCAN+rVV10's, whose gap is 1.14 eV with the supercell's settings. These values leave out spin–orbit coupling, which widens the ground state's gap by 0.02 eV. Unless it is said below, a deep level stays put while those edges move, so its depth changes by that edge's shift.", "The defect is neutral at every Fermi level, with no level in the gap.", "At a charge of 0, it has 1 S at 1.96 Å and 1 Pt at 2.30 Å, and one S atom has moved 0.9 Å away from it.", "No run was made at a positive charge, since the search stops where PBEsol shows no level of the defect's own for more holes, so such a state isn't ruled out.", "With the Fermi level at the valence-band top, the formation energy is 5.78 eV at a charge of −2. By these runs that charge is never stable, and in a larger cell the defect may not keep it.", "The remaining notes are on the crystal's structure and ground state.", "The crystal lies 9 meV per atom above another structure of this formula, a measured one (COD 1541044) in space group P-3m1."], "on_the_method": {"known_error": "This sort of defect wasn't checked systematically, but donors' levels deeper than 0.1 eV were 0.4 eV from measured ones on average, and anion vacancies' 0.6 eV; formation energies were 0.5 eV off for Schottky and Frenkel pairs, nearly all in halides, and a like calculation of neutral oxygen vacancies was 0.8 eV off."}}, "run_times": {"this_property": ["Our DFT code, r²SCAN single point, 2 runs (3 atoms): 4 s (196 k-points) and 9 s (784 k-points) on 4 vCPUs.", "Our DFT code, r²SCAN single point with band energies, 2 runs (3 atoms, 196 k-points): 4 s (bands at 31 k-points) and 5 s (bands at 100 k-points) on 4 vCPUs (Intel Xeon).", "Our DFT code, HSE06 single point with band energies, 2 runs (3 atoms, 256 k-points): 11 s (bands at 1 k-point) and 16 s (bands at 4 k-points) on 16 vCPUs.", "Our DFT code, r²SCAN single point with band energies (3 atoms, 320 k-points, bands at 4 k-points): 4 s on 4 vCPUs (AMD EPYC).", "Our DFT code, r²SCAN DFPT Γ-point phonons, permittivity and Born charges with their ground state (3 atoms, 392 k-points, further k-points of its own for the field's response): 26 s on 4 vCPUs (Intel Xeon).", "pydefect, finite-size charge corrections, 7 runs: 2 s each on 4 vCPUs (AMD EPYC), summing to 14 s.", "Its runs, timed or not, include those on the perfect crystal, and any on an element, but not those behind its hull of competing phases."]}}